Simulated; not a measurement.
{"material": "amorphous Ta₆₈Ga₁₇Ge₁₅ oxide", "family": "optical oxide films and glasses", "design": {"base": "Ta", "second": "Ge", "second_percent": 15, "third": "Ga", "third_percent": 17, "fourth": null, "fourth_percent": 0}, "nominal_atomic_percent": {"Ga": 5.22, "Ge": 4.61, "O": 69.28, "Ta": 20.89}, "method": "One cell of this glass, which learned potentials quenched from the melt and DFT then relaxed. One cell's values scatter about the glass's. Springs kept the hot anions from pairing. So fast a quench leaves more disorder than a real glass has, and the composition may really crystallise or unmix. VASP then calculated the cells in r²SCAN+rVV10 at one k-point, without spin. A cell counts as relaxed if no force is over 0.15 eV/Å. A learned potential proposes how the ions follow a strain or a field, and directions in which it slides are pinned. That can leave one cell's modulus a fifth too high. The moduli are Voigt's averages, an upper bound. Neighbours are counted within 1.32 times the cation's usual distance to its three nearest anions, and their means are over the cations. The mean bond length averages each kind of bond's median. The formation energy is from the elements' crystals and molecules, whose runs had their own cutoff and k-meshes, with no correction. The electrons' responses are plain r²SCAN's. The spectrum is of independent electrons on a finer mesh, with the empty bands raised by HSE06's shift. Tauc's line is fitted where α is 30,000 to 200,000 per cm, and no gap is given where it ends well below the cells' lowest transitions. The index is at 633 nm, from ε∞ in a finite field, with that spectrum's dispersion.", "check_against_measurements": {"summary": "Against measurements on dense films and bulk glasses of oxides and oxynitrides, this method's mean error, and its root-mean-square error in a change, were: density 1% low and 5% (45 cases); Young's modulus 18% low and 21% (29 cases); index 1% high and 3% (34 cases); dielectric constant κ 3% low and 37% (76 cases); Tauc gap 13% low and 23% (31 cases, and 1 with no value). Over amorphous materials of all sorts, they were 1% high and 2% for 50 bond lengths, and 1% high and 13% for 53 coordination numbers. No formation energy or thermal conductivity was compared.", "properties": {"density": {"bar": "met", "least_change_taken_as_resolved": "12%"}, "Young's modulus": {"bar": "missed, with an error in a change of 21% (23% among films), against a bar of 11% and 64% for predicting no change", "least_change_taken_as_resolved": "26%"}, "refractive index": {"bar": "missed, with an error in a change of 4.1% among films, against a bar of 3.5% and 19% for predicting no change", "least_change_taken_as_resolved": "7%"}, "dielectric constant κ": {"bar": "missed, with an error in a change of 37% (45% among films), against a bar of 15% and 90% for predicting no change", "least_change_taken_as_resolved": "57%"}, "Tauc gap": {"bar": "missed, with an error in a change of 23%, against a bar of 9% and 39% for predicting no change", "least_change_taken_as_resolved": "26%"}, "mean bond length": {"bar": "missed, with an error in a change of 2.7% among films, against a bar of 2% and 22% for predicting no change", "least_change_taken_as_resolved": "4%"}, "mean coordination number": {"bar": "missed, with an error in a change of 13% (15% among films), against a bar of 10% and 69% for predicting no change", "least_change_taken_as_resolved": "17%"}}}, "atoms_in_the_cell": {"Ga": 5, "Ge": 5, "O": 70, "Ta": 21}, "density_g_per_cm3": 6.584, "youngs_modulus_gpa": 77.914, "mean_coordination": 5.0, "mean_bond_length_angstrom": 1.907, "formation_energy_ev_per_atom": -2.691, "static_dielectric_constant": 16.327, "refractive_index": 1.987, "tauc_gap_ev": 4.608, "bulk_modulus_gpa": 60.984, "shear_modulus_gpa": 30.268, "electronic_dielectric_constant": 3.805, "hse06_gap_between_levels_at_gamma_ev": 4.439, "failures": [], "structure_from_the_learned_potential": {"cubic_cell_side_angstrom": 11.306, "positions_angstrom": {"Ga": [[4.122, 5.146, 9.218], [4.939, 6.534, 0.421], [0.297, 11.029, 6.588], [7.306, 5.25, 1.69], [9.025, 9.548, 10.275]], "Ge": [[6.258, 6.9, 7.396], [1.188, 5.181, 4.382], [3.009, 2.16, 8.916], [0.868, 9.423, 9.485], [3.229, 11.206, 10.966]], "O": [[4.338, 1.388, 5.161], [8.538, 10.211, 3.495], [3.224, 0.068, 1.398], [10.603, 0.556, 3.585], [9.513, 2.969, 4.355], [9.255, 5.631, 5.409], [0.211, 4.968, 11.201], [9.915, 3.076, 7.708], [0.574, 5.062, 7.814], [0.975, 10.102, 5.094], [2.057, 9.959, 10.628], [7.942, 1.551, 9.544], [4.084, 10.124, 6.246], [5.742, 0.173, 2.872], [5.895, 5.768, 8.729], [6.85, 2.905, 3.941], [9.043, 4.677, 1.445], [4.132, 3.418, 8.756], [6.913, 6.143, 0.085], [9.116, 10.188, 8.583], [7.291, 5.582, 3.508], [8.702, 10.786, 0.244], [3.51, 10.247, 3.863], [9.924, 10.47, 5.975], [6.512, 6.57, 5.752], [0.224, 5.91, 3.142], [4.377, 2.389, 2.839], [6.213, 8.468, 3.724], [7.414, 8.669, 10.08], [2.827, 1.524, 10.535], [0.322, 1.523, 6.035], [0.691, 10.635, 8.29], [1.32, 2.448, 8.543], [3.879, 5.367, 10.957], [7.996, 4.13, 9.319], [0.14, 3.046, 2.393], [6.335, 1.29, 0.459], [8.236, 1.925, 1.916], [5.083, 6.498, 2.239], [5.314, 8.24, 7.962], [10.11, 8.107, 4.529], [1.485, 7.363, 0.788], [3.124, 6.133, 8.051], [2.695, 3.421, 6.184], [6.626, 11.017, 5.541], [9.558, 6.435, 10.018], [8.545, 1.078, 6.89], [1.949, 8.098, 3.636], [10.307, 7.248, 1.176], [4.872, 8.1, 10.785], [10.749, 8.964, 10.497], [4.736, 10.72, 10.229], [4.857, 4.815, 4.727], [6.396, 10.596, 8.034], [2.087, 8.511, 6.913], [0.324, 3.892, 5.231], [11.225, 9.438, 2.474], [1.615, 6.289, 5.615], [1.968, 1.543, 3.774], [3.567, 0.832, 7.909], [2.472, 4.32, 3.588], [7.996, 6.82, 7.902], [6.133, 1.888, 7.41], [9.903, 2.355, 11.217], [6.188, 3.862, 1.381], [10.78, 7.462, 7.175], [7.559, 3.879, 6.48], [4.055, 7.537, 4.959], [1.101, 7.626, 9.328], [8.011, 8.793, 6.232]], "Ta": [[0.005, 2.145, 4.11], [7.814, 5.878, 9.658], [1.499, 6.743, 7.467], [8.135, 10.526, 7.088], [8.191, 1.238, 0.105], [0.343, 3.299, 7.204], [6.308, 2.23, 2.206], [10.419, 9.979, 4.086], [3.515, 0.638, 3.143], [6.733, 10.219, 3.864], [5.43, 6.597, 4.085], [7.889, 2.519, 7.899], [11.228, 6.875, 10.949], [3.7, 3.344, 4.701], [0.633, 7.656, 2.417], [4.984, 0.447, 6.742], [8.104, 4.129, 4.748], [2.824, 9.008, 5.226], [9.325, 7.342, 6.112], [5.69, 9.212, 9.566], [10.51, 3.748, 0.931]]}}, "structure_relaxed_by_dft": {"cubic_cell_side_angstrom": 11.241, "positions_angstrom": {"Ga": [[4.107, 5.121, 9.136], [4.815, 6.479, 0.427], [0.308, 10.959, 6.543], [7.278, 5.209, 1.638], [8.96, 9.434, 10.217]], "Ge": [[6.249, 6.851, 7.302], [1.186, 5.168, 4.34], [3.023, 2.154, 8.909], [0.883, 9.393, 9.425], [3.257, 11.143, 10.942]], "O": [[4.294, 1.358, 5.167], [8.464, 10.128, 3.437], [3.212, 0.032, 1.442], [10.481, 0.585, 3.55], [9.424, 2.988, 4.348], [9.236, 5.597, 5.335], [0.231, 4.921, 11.085], [9.872, 3.074, 7.685], [0.578, 5.065, 7.808], [0.979, 10.05, 5.029], [2.104, 9.891, 10.55], [7.942, 1.509, 9.497], [4.065, 10.047, 6.254], [5.712, 0.199, 2.864], [5.883, 5.726, 8.649], [6.77, 2.888, 3.939], [9.001, 4.645, 1.364], [4.166, 3.388, 8.683], [6.816, 6.13, 0.079], [9.037, 10.074, 8.521], [7.216, 5.556, 3.446], [8.591, 10.645, 0.282], [3.587, 10.145, 3.881], [9.874, 10.383, 5.924], [6.585, 6.514, 5.662], [0.23, 5.851, 3.071], [4.317, 2.388, 2.869], [6.15, 8.386, 3.671], [7.352, 8.528, 9.989], [2.879, 1.544, 10.544], [0.295, 1.526, 6.017], [0.656, 10.645, 8.278], [1.331, 2.455, 8.557], [3.76, 5.312, 10.871], [7.966, 4.113, 9.305], [0.161, 3.069, 2.409], [6.29, 1.282, 0.439], [8.173, 1.933, 1.923], [4.897, 6.451, 2.25], [5.27, 8.171, 7.862], [10.085, 8.047, 4.421], [1.505, 7.318, 0.769], [3.143, 6.111, 7.942], [2.62, 3.368, 6.202], [6.594, 10.982, 5.516], [9.505, 6.454, 9.94], [8.528, 1.094, 6.829], [1.964, 8.052, 3.587], [10.254, 7.228, 1.154], [4.778, 8.033, 10.69], [10.713, 8.931, 10.448], [4.765, 10.664, 10.2], [4.846, 4.789, 4.811], [6.343, 10.519, 7.989], [2.054, 8.533, 6.927], [0.316, 3.906, 5.225], [11.214, 9.451, 2.414], [1.584, 6.322, 5.551], [1.914, 1.5, 3.787], [3.536, 0.794, 7.921], [2.5, 4.292, 3.61], [7.986, 6.79, 7.818], [6.117, 1.876, 7.399], [9.899, 2.257, 11.176], [6.091, 3.862, 1.372], [10.716, 7.458, 7.105], [7.5, 3.904, 6.488], [4.039, 7.47, 5.01], [1.113, 7.586, 9.275], [7.931, 8.764, 6.102]], "Ta": [[11.21, 2.161, 4.112], [7.759, 5.88, 9.602], [1.496, 6.733, 7.415], [8.103, 10.48, 7.008], [8.161, 1.187, 0.119], [0.381, 3.295, 7.184], [6.243, 2.218, 2.183], [10.352, 9.941, 4.006], [3.484, 0.631, 3.19], [6.669, 10.144, 3.846], [5.384, 6.555, 4.054], [7.877, 2.53, 7.875], [11.197, 6.827, 10.856], [3.699, 3.316, 4.749], [0.619, 7.627, 2.386], [4.973, 0.412, 6.769], [8.002, 4.135, 4.731], [2.803, 8.942, 5.208], [9.267, 7.312, 6.03], [5.638, 9.129, 9.483], [10.484, 3.701, 0.904]]}}, "run_times": ["melt and quench on the learned potential PET-MAD-S 1.6 (with VASP's single points, to correct its pressure), 6 runs (97 to 101 atoms): 4,958 to 9,546 s each on 4 vCPUs (AMD EPYC, Intel Xeon).", "r²SCAN+rVV10 relaxation in VASP, 6 runs (97 to 101 atoms): 703 to 3,094 s each on 16 vCPUs (AMD EPYC, Intel Xeon).", "r²SCAN response to a field in VASP, 4 runs (97 to 101 atoms): 1,637 to 3,015 s each on 16 vCPUs (AMD EPYC, Intel Xeon).", "r²SCAN+rVV10 force constants in VASP, 4 runs (97 to 101 atoms): 938 to 1,750 s each on 16 vCPUs (AMD EPYC).", "r²SCAN+rVV10 elastic constants in VASP, 6 runs (97 to 101 atoms): 1,630 to 2,678 s each on 16 vCPUs (AMD EPYC, Intel Xeon).", "HSE06 levels in VASP, 4 runs (97 to 101 atoms): 162 to 430 s each on 16 vCPUs (AMD EPYC, Intel Xeon).", "r²SCAN optical spectrum in VASP, 4 runs (97 to 101 atoms): 822 to 1,016 s each on 16 vCPUs (AMD EPYC, Intel Xeon)."]}